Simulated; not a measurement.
{"formula": "NiAsTe", "space_group": "P2_1/c", "property": "plasma frequency and Fermi velocity", "method": {"name": "r²SCAN", "program": "The DFT code and BoltzTraP2 26.3.1", "known_error": "In our tests on 28 metals, its plasma frequencies missed the measured ones by 13% in the median and were mostly too high, most of all in the magnets Fe and FeSn, at 1.7 and 2.6 times the measured."}, "notes": ["BoltzTraP2 interpolated the bands from 658 irreducible k-points. The sums over the Fermi surface are at 300 K, without spin–orbit coupling. The plasma frequency is Drude's, unscreened. All electrons are taken to have one mean free path λ, which isn't calculated. Correlations that make electrons heavier are left out."], "values": {"plasma_frequency_eV": 4.12, "rms_fermi_velocity_1e5_m_per_s": 4.72, "resistivity_times_mean_free_path_1e-16_ohm_m2": 14.7, "lowest_plasma_frequency_eV": 3.34, "highest_plasma_frequency_eV": 4.61, "resistivity_times_mean_free_path_along_best_axis_1e-16_ohm_m2": 11.9, "resistivity_times_mean_free_path_along_worst_axis_1e-16_ohm_m2": 21.3}, "structure": {"cell": {"a": 6.338, "b": 6.064, "c": 6.32, "beta": 105.99}, "sites": [["Ni", "4e", 0.234, 0.0137, 0.2475], ["As", "4e", 0.1314, 0.1347, 0.8677], ["Te", "4e", 0.3491, 0.6281, 0.152]], "relaxed_in": "r²SCAN", "starting_structure": "a calculated one from the Alexandria database"}, "ground_state": {"method": "r²SCAN", "program": "dft", "energy_above_hull_meV_per_atom": 47, "magnetic_order": "none"}, "notes_on_the_results": {"notes": ["The plasma frequency is 4.61 eV along b, 4.31 along [10−1] and 3.34 along [101], with a root mean square of 4.12. On their own k-mesh, these sums have 0.57 states per eV and atom at the Fermi level.", "The resistivity times λ is 11.9 × 10⁻¹⁶ Ω m² along b, 13.5 along [10−1] and 21.3 along [101], with a harmonic mean of 14.7."]}, "run_times": {"this_property": ["r²SCAN single point with band energies, 5 runs (12 atoms, 200 k-points): from 10 s (bands at 96 k-points) to 34 s (bands at 658 k-points) on 16 vCPUs, summing to 2.0 min.", "BoltzTraP2, band interpolation and Boltzmann transport, 3 runs (12 atoms, 6 bands): from 3 s (96 irreducible k-points) to 5 s (658 irreducible k-points) on 4 vCPUs (AMD EPYC), summing to 12 s.", "Together these used 33 vCPU-minutes."]}}